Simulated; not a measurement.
{"formula": "Na2Cl3F6", "space_group": "C2/c", "property": "Bader charges", "method": {"name": "r²SCAN, with Bader's analysis of the density", "program": "our DFT code", "known_error": "In our tests on over 100 crystals, our DFT code's and VASP's mean charges of an element differed by 0.01 e in the median, and by about 0.3 e at most, in perchlorates, where our DFT code's match a calculation with all the electrons."}, "notes": ["Sites are numbered by element in the order of the structure's list, and are given only where an element's atoms differ by 0.05 e or more.", "A Bader charge is not an oxidation state: in a salt it's usually smaller, and in an alloy it also counts how the atoms share the space.", "Our own script averages the atoms' charges, and gives any maximum of the density on a bond between two like atoms of a non-metal or metalloid to those atoms.", "The remaining notes are on the crystal's structure and ground state.", "r²SCAN can choose the wrong magnetic order, or give one to a crystal that really has none."], "caution": "The crystal's structure or ground state is in some doubt; see the notes after the results.", "values": {"mean_charges_e": {"Na": 0.92, "Cl": 0.53, "F": -0.57}, "charges_of_unlike_sites_e": {"Cl1": 0.49, "Cl2": 0.55}, "mean_basin_volumes_Å3": {"Na": 8.4, "Cl": 22.8, "F": 16.0}}, "structure": {"cell": {"a": 9.301, "b": 6.865, "c": 12.589, "beta": 105.34}, "sites": [["Na", "8f", 0.0607, 0.2482, -0.0015], ["Cl", "4e", 0, 0.0446, 0.25], ["Cl", "8f", 0.1606, 0.4261, 0.7514], ["F", "8f", 0.039, 0.0408, 0.4007], ["F", "8f", 0.1022, 0.4738, 0.6035], ["F", "8f", 0.2146, 0.3738, 0.8985]], "relaxed_in": "r²SCAN", "starting_structure": "a calculated one from the Alexandria database"}, "ground_state": {"method": "r²SCAN", "program": "our DFT code", "energy_above_hull_meV_per_atom": 40, "magnetic_order": "ferromagnetic", "kind_of_order_is_decided_in_this_method": false}, "notes_on_the_results": {"notes": ["The basins leave out 6% of the cell, where the density is under 0.001 electrons per bohr³.", "The remaining notes are on the crystal's structure and ground state.", "The magnetic order is undecided, since the lowest states are too close to rank with confidence.", "In r²SCAN, a gap as narrow as this crystal's is often half the real one, or less."]}, "run_times": {"this_property": ["Our DFT code, r²SCAN single point with Bader charges (22 atoms, 120 k-points, spin-polarised): 43 s on 16 vCPUs (Intel Xeon)."]}}